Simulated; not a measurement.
{"fragment": "chain-C6", "formula": "C6", "abbreviations": {"chain-C6": "a chain of bare carbon atoms, C6"}, "face": "IrSi(011)", "about": "Part of a survey of atoms and small clusters of C, B, Si and P, some with N or O, which a precursor or co-reactant might leave in the thermal atomic layer deposition of IrSi on itself. The slab was cut from the crystal at rev-vdW-DF2's lattice (a = 5.556, b = 3.295, c = 6.265 Å), and is 7.4 Å thick, with its lowest 50% of atoms held and Si outermost. In rev-vdW-DF2 it had the lowest surface energy, by only 1 to 3%, of 38 endings of 9 low-index faces that aren't polar, each in its smallest cell, at chemical potentials midway between those of the film's equilibria with its two neighbouring solids. In rev-vdW-DF2's tests of this slab with Cl, CO and an adatom, a finer k-mesh than the energies' moved an energy of adsorption by up to 0.03 eV (1.6%), and more held layers by 0.07 eV (4.1%), where the percentages are of those energies' mean size.", "method": "Plane-wave PAW DFT. rev-vdW-DF2 made the structures and vibrations, from starts that learned potentials proposed, and r²SCAN+rVV10, optB88-vdW and RPBE are single points on those structures. optB88-vdW is close kin to rev-vdW-DF2, so their agreement shows little, and RPBE has no dispersion, so it binds large fragments too weakly. A star marks what is adsorbed. Each fragment is alone in its cell on a clean face, where a film that grows is crowded and rough. Energies are electronic, with no zero-point energy unless they say so. The slab is Ir48Si48, with its lowest 48 atoms held, in a cell of 1.57 nm² by 22.5 Å, with a dipole correction. Its k-mesh is 2×2 shifted for structures and 2×2 shifted for energies, which are extrapolated from a Gaussian smearing of 0.2 eV. Each energy had a search for lower electronic states. rev-vdW-DF2's also tested for a magnet, and the other methods have spin only where it found one. Free molecules and solids were relaxed in rev-vdW-DF2 too, in cells and meshes of their own, and each method has one cutoff for them and the slab. Atoms count as bonded within 1.22 times the sum of their covalent radii plus 0.1 Å, and hollows of different stacking aren't told apart. Wavenumbers are with the slab held still, so by the reduced mass the stretch of a bond to one of its atoms is too low, by up to about half where that atom is much the lighter.", "search": "The learned potential PET-MAD relaxed 112 starts, which were made by docking it at random sites. It then tried 96 changes to the lowest. Another learned potential relaxed 144 more starts. DFT relaxed 5 of the proposed structures.", "known_errors": ["Against 9 binding energies of H, O and small molecules on Ru, Rh and Ir, derived from measurements, the mean absolute error was 0.33 eV (29% of the mean size) in rev-vdW-DF2, 0.49 (43%) in r²SCAN+rVV10, 0.33 (29%) in optB88-vdW and 0.29 (25%) in RPBE. In rev-vdW-DF2, all of them were too strong. RPBE's error is mostly that of NH₃ and two alkanes, which it binds too weakly or not at all. In rev-vdW-DF2, 7 differences between them of over 0.2 eV (0.61 on average) were 25% off, and 100% had the right sign. So rev-vdW-DF2 missed our pass mark (0.2 eV and 25%, with differences under 50% off and 85% right in sign). Trends between faces are barely tested. No measured case had a halogen, a precursor or a large ligand, or was on Mo or a compound.", "No measured case had B, Si, P, a bare cluster or a C–C scission, and the error in an energy of formation grows with each atom.", "A random 75 early fragments were searched again, about three times as hard and from another seed. In rev-vdW-DF2 that found a state over 0.1 eV lower (3% of a mean formation energy) in 6 of them, by at most 0.8 eV. The larger ones among them had had about 50 to 65 starts on PET-MAD, where later ones have 112."], "first_starts_that_became_something_else_on_PET-MAD": {"ring-C6*": 1, "cyclo[C(C)CCCC]*": 1}, "formation_energy_eV": {"reaction": "6 CH4(g) → chain-C6* + 12 H2(g)", "rev-vdW-DF2": 11.98, "r²SCAN+rVV10": 13.14, "optB88-vdW": 11.78, "RPBE": 13.31, "range": "1.53 eV, 12% of their mean size (1.36 eV without RPBE)", "signs": "agree"}, "formation_energy_per_atom_eV": {"rev-vdW-DF2": 2.0, "r²SCAN+rVV10": 2.19, "optB88-vdW": 1.96, "RPBE": 2.22}, "in_rev-vdW-DF2": {"bonded": "C to 1 Si (×2); C to 2 Ir and 1 Si", "bonds_to_the_slab_Å": {"C1–Si(s)": [1.81], "C5–Si(s)": [1.92], "C6–Ir(s)": [2.03, 2.04], "C6–Si(s)": [2.4]}, "own_bonds_Å": {"C1–C2": 1.25, "C2–C3": 1.34, "C3–C4": 1.24, "C4–C5": 1.38, "C5–C6": 1.38}, "bader_charge_e": -1.81, "bader_charges_e": {"C1": -0.59, "C2": -0.26, "C3": 0.04, "C4": -0.18, "C5": -0.51, "C6": -0.32}, "work_function_eV": {"clean": 4.95, "with_it": 5.32}, "d_band_centre_of_the_bonded_atoms_when_clean_eV": -2.1, "largest_move_of_a_slab_atom_Å": 0.37, "poses_and_their_eV_above_it_on_the_structures_mesh": [["C to 1 Si (×2); C to 2 Ir and 1 Si", 0.0], ["C to 2 Ir and 1 Si; C to 1 Si (×2)", 0.1], ["C to 2 Ir and 1 Si (×2); C to 1 Ir and 1 Si; C to 1 Si", 0.13], ["C to 2 Ir and 1 Si (×2); C to 1 Ir and 1 Si; C to 1 Si", 0.24], ["C to 1 Ir and 1 Si (×2); C to 1 Ir (×3); C to 1 Si", 0.5]], "structure_Å": "C1 0.00 0.00 1.94; C2 -0.25 1.10 2.48; C3 -0.47 2.39 2.76; C4 -0.53 3.56 2.35; C5 -0.58 4.71 1.60; C6 0.45 5.15 0.79; Si(s) 0.27 -0.49 0.22; Si(s) -1.89 5.09 0.24; Ir(s) 0.10 6.29 -0.86; Ir(s) 2.07 4.47 -0.24"}, "run_times": ["a search for a fragment's poses with the learned potential PET-MAD (102 atoms): 764 s on 16 vCPUs (Intel Xeon).", "relaxations with a learned potential, and not DFT (102 atoms): 13 s on one shared H100.", "rev-vdW-DF2 relaxation of a slab, 6 runs (96 to 102 atoms): 55 to 240 s each on 16 vCPUs (AMD EPYC, Intel Xeon).", "rev-vdW-DF2 single point on a slab, with a search for lower electronic states, 3 runs (96 to 102 atoms): 24 to 510 s each on 16 vCPUs (AMD EPYC, Intel Xeon).", "r²SCAN+rVV10 single point on a slab, with a search for lower electronic states, 2 runs (96 to 102 atoms): 126 to 435 s each on 16 vCPUs (AMD EPYC, Intel Xeon).", "optB88-vdW single point on a slab, with a search for lower electronic states, 2 runs (96 to 102 atoms): 24 to 57 s each on 16 vCPUs (AMD EPYC, Intel Xeon).", "RPBE single point on a slab, with a search for lower electronic states, 2 runs (96 to 102 atoms): 22 to 60 s each on 16 vCPUs (AMD EPYC, Intel Xeon).", "rev-vdW-DF2 force constants of an adsorbate by finite differences in the DFT code (102 atoms): 835 s on 16 vCPUs (AMD EPYC)."]}